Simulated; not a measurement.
{"property": "migration barrier of a dopant or an impurity", "host": "ZnTe", "host_structure": "zinc-blende", "guest": "Si", "defect": "interstitial Si", "charge": 2, "unpaired_electrons": 0, "choice_of_charge": "A rough first look in r²SCAN tried the charges +4, +2 and 0. This one was taken as the lowest of those over part of the gap. It needn't be the stable one at a given Fermi level.", "definition": "The highest point of the lowest path that was found on which the guest can travel without end in at least one direction, counted from the defect's lowest form (a form is a relaxed local minimum), at a fixed charge and spin. As for diffusion in equilibrium, the path needn't pass through that form, though a guest that starts there has to get out of it first. The guest may take a host atom's site while that atom stays beside it (within 3.3 Å for the lowest form, unless the path has a lower one, and about 4.7 Å on the way, or 0.3 Å more in the larger cell). It leaves out the energy to form the defect, and any trapping at others.", "method": "Plane-wave PAW DFT in our DFT code, on the host's r²SCAN lattice, with the supercell fixed and all atoms free. Forms were relaxed from many starts and joined by climbing-image elastic bands, in r²SCAN at 420 eV, in 64 sites with 2×2×2 k-points. The search then went on from its low forms and hops in 128 sites with one mean-value k-point. In all it took 110 relaxations and 82 bands in r²SCAN. r²SCAN's barrier is from single points on the deciding structures, at 520 eV with 2×2×2 k-points. HSE06's adds to each of those the change from r²SCAN to HSE06 in the 64-site cell, where both relaxed the forms and the bands. HSE06 had no search of its own. The barrier has no spin polarisation. Single points at 420 eV, with the searches' k-points, then tested the lowest form and the highest saddle against r²SCAN's triplet and, if that lay under 2.5 eV above, against a start with opposite spins. Warnings about magnetism can come from those. A charged cell has a uniform background, and no correction, which would nearly cancel in a barrier. There is no zero-point, thermal, spin–orbit or added dispersion term.", "known_errors": "Against measured barriers of interstitials, r²SCAN missed 13 in covalent semiconductors, mostly silicon, by 0.11 eV on average (at worst 0.75 too low); 5 of H, Li and He in TiO₂, SnO₂ and In₂O₃ by 0.42 eV on average (at worst 1.15 too low); and 10 loosely measured ones, most in nitrides, by 0.43 eV on average (at worst 1.15 too low). HSE06 did about as well. None was of a halogen or in HfO₂, ZrO₂ or Al₂O₃, and a measured barrier can include trapping or be along a harder direction. The search can miss a lower form or path. A second one, with other random starts and twice the effort, moved 3 of 97 barriers by over 0.1 eV. VASP, on the same structures, came within 0.02 eV of 18 r²SCAN barriers of closed-shell defects in hosts with a gap, on average, and 0.11 at worst.", "migration_barrier_eV": {"r2SCAN": 1.17, "HSE06": 1.28}, "r2SCAN_barrier_is_for_travel": "in all three dimensions, to within about 0.05 eV", "directions": {"about": "These are r²SCAN's as relaxed, and those by extent count from form A. Directions and planes are in the conventional cell, and stand for their equivalents, which together may span more dimensions than one path does. All but the lowest had a lighter search, and so are upper bounds.", "r2SCAN_barriers_by_extent_of_travel_eV": {"in all three dimensions": 1.13}}, "path": {"about": "Structures and energies here are r²SCAN's as relaxed, before the final single points, and energies count from form A. A letter stands for all of a form's copies by symmetry, and a hop may be taken either way. Up to five of the lowest forms are listed, with those on the path. Other atoms than those named may lie well off their sites.", "forms": {"A": {"r2SCAN_energy_eV": 0.0, "is": "Si between the sites. Nearest to the guest are 4 Zn at 2.80 to 2.82 Å and 6 Te at 3.05 to 3.08 Å."}, "B": {"r2SCAN_energy_eV": 0.28, "is": "Si between the sites, with a displaced Zn atom 2.3 Å from it. Nearest to the guest are 1 Zn at 2.33 Å and 3 Te at 2.58 to 2.59 Å."}, "C": {"r2SCAN_energy_eV": 0.29, "is": "Si between the sites. Nearest to the guest are 4 Te at 2.72 to 2.73 Å and 6 Zn at 3.19 to 3.21 Å."}, "D": {"r2SCAN_energy_eV": 0.69, "is": "Si 0.5 Å from a site of Zn, with a displaced Zn atom 2.3 Å from it. Nearest to the guest are 1 Zn at 2.31 Å and 3 Te at 2.56 to 2.61 Å."}, "E": {"r2SCAN_energy_eV": 0.73, "is": "Si 0.6 Å from a site of Zn, with a displaced Zn atom 2.2 Å from it. Nearest to the guest are 1 Zn at 2.20 Å and 3 Te at 2.55 to 2.56 Å."}}, "hops": [{"hop": 1, "between": ["A", "D"], "largest_moves": "Si by 2.4 Å and Zn by 2.1 Å", "r2SCAN_energies_along_it_eV": [0.0, 0.05, 0.4, 1.15, 0.86, 0.73, 0.75, 0.75, 0.69], "is_the_highest": true}, {"hop": 2, "between": ["D", "B"], "largest_moves": "Zn by 2.3 Å, Si by 1.1 Å and Te by 1.0 Å", "r2SCAN_energies_along_it_eV": [0.69, 0.71, 0.75, 0.82, 0.6, 0.36, 0.28]}], "a_sequence_of_hops_that_repeats": [1, 2, 2, 1], "at_the_highest_saddle": "Nearest to the guest are 1 Zn at 2.29 Å and 3 Te at 2.58 to 2.59 Å."}, "r2SCAN_as_relaxed_by_sites_in_the_supercell_eV": {"64": 1.17, "128": 1.13, "64, for the larger cell's form and saddle": 1.2}, "structures": {"about": "The cells are the host's r²SCAN ones. The atoms are those within 4.5 Å of the guest, in Å from it, as r²SCAN relaxed them. The saddle needn't lie beside the lowest form.", "space_group": "F-43m (216)", "conventional_cell_ang": [[6.114, 0.0, 0.0], [0.0, 6.114, 0.0], [0.0, 0.0, 6.114]], "supercell_ang": [[0.0, 12.227, 12.227], [12.227, 0.0, 12.227], [12.227, 12.227, 0.0]], "lowest_form": ["Si 0.00 0.00 0.00", "Zn -1.61 -1.62 -1.62", "Zn -1.60 1.63 1.63", "Zn 1.64 -1.61 1.63", "Zn 1.64 1.63 -1.62", "Te -3.05 0.01 0.01", "Te 0.01 -3.06 0.01", "Te 0.01 0.01 -3.06", "Te 0.01 3.08 0.01", "Te 0.01 0.01 3.08", "Te 3.08 0.01 0.01"], "highest_saddle": ["Si 0.00 0.00 0.00", "Zn -1.31 -1.33 -1.33", "Te -2.26 0.89 0.89", "Te 0.88 -2.27 0.89", "Te 0.88 0.89 -2.27", "Zn -0.68 2.43 2.43", "Zn 2.44 -0.69 2.44", "Zn 2.44 2.44 -0.69", "Te 3.86 0.79 0.79", "Te 0.79 0.79 3.86", "Te 0.79 3.86 0.79"]}, "warnings_in_any_run_including_those_set_aside": {"cutoff_below_recommended": "The cutoff of 420 eV is below the recommended 500 eV.", "neb_end_point": "The first end point is at least 0.259 eV higher than another geometry on the same side of the energy maximum, so the barrier from this end point is underestimated.", "lost_moment": "An atom or the cell lost its initial magnetic moment."}, "run_times": ["a first look at one charge, with several r²SCAN relaxations side by side, in our DFT code (65 atoms): 1,228 s on 16 vCPUs (AMD EPYC).", "a stretch of the search, which is many r²SCAN relaxations and elastic bands, in our DFT code, 10 runs (65 to 129 atoms): 1,937 to 6,855 s each on 16 vCPUs (AMD EPYC).", "r²SCAN single point, in our DFT code, 2 runs (65 atoms): 84 to 94 s each on 16 vCPUs (AMD EPYC).", "r²SCAN single point, at the higher cutoff and on the finer mesh, in our DFT code, 4 runs (129 atoms): 217 to 260 s each on 16 vCPUs (AMD EPYC).", "relaxations in r²SCAN and then in HSE06, in our DFT code (65 atoms): 436 s on 16 vCPUs (AMD EPYC).", "elastic bands in r²SCAN and then in HSE06, with their ends' relaxations, in our DFT code, 3 runs (65 atoms): 815 to 1,115 s each on 32 vCPUs (AMD EPYC).", "HSE06 single point, in our DFT code (65 atoms): 333 s on 16 vCPUs (AMD EPYC).", "r²SCAN single points that test a closed shell against spin-polarised states, in our DFT code (129 atoms): 651 s on 16 vCPUs (AMD EPYC).", "r²SCAN and HSE06 single points that test a closed shell against spin-polarised states, in our DFT code, 2 runs (65 atoms): 2,551 to 2,851 s each on 16 vCPUs (AMD EPYC)."]}